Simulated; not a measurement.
{"formula": "CsAcTa2O7", "space_group": "P4/mmm", "property": "relaxed structure and formation energy", "method": {"name": "r²SCAN", "program": "dft", "known_error": "On oxides and halides in our tests, it missed measured formation enthalpies by 0.07 eV per atom and volumes by 1% on average."}, "notes": ["A learned potential took the relaxation's first steps, and DFT finished it. No distortion of lower symmetry was looked for, except any that an order of spins or orbitals brings, so the crystal may be unstable against one.", "The values with spin–orbit coupling rest on a further run, with no atom moved. All the others leave it out.", "The hull is built from a list of measured and predicted phases of these elements, in the same method. Most of those were relaxed by a learned potential and then loosely by DFT, which in a few left the potential's cell as it was.", "In our tests the cohesive energies of 22 transition metals missed by 0.4 eV per atom on average, and a compound carries its elements' errors in proportion.", "A label such as O1 counts that element's sites, in the structure's order.", "The formation energy is relative to bcc Cs, fcc Ac, bcc Ta and O₂ molecules.", "Our list of phases has no other structure of this formula, so none was compared.", "Actinium has no stable isotope, so this crystal is radioactive.", "The gap in r²SCAN is typically 20 to 30% too narrow, by our tests."], "values": {"formation_energy_eV_per_atom": -3.231, "energy_above_hull_meV_per_atom": 0, "cohesive_energy_eV_per_atom": 6.87, "band_gap_eV": 2.87, "gap_is_direct": false, "least_direct_gap_eV": 3.1, "density_g_per_cm3": 7.84, "volume_Å3_per_atom": 16.05, "magnetic_order": "none", "formation_energy_with_spin_orbit_eV_per_atom": -3.225, "band_gap_with_spin_orbit_eV": 2.81, "least_direct_gap_with_spin_orbit_eV": 2.96, "dimensions_of_bonding": 3, "is_polar": false, "nearest_neighbours_Å": {"Ta–O": 1.78, "Ac–O": 2.75, "Cs–O": 3.22}, "neighbours": {"Cs": "8 O at 3.22 Å [CsO₈ cube]", "Ac": "12 O (8 at 2.75 and 4 at 2.77 Å) [AcO₁₂ cuboctahedron]", "Ta": "6 O (1 at 1.78, 4 at 2.00 and 1 at 2.34 Å) [TaO₆ octahedron, uneven bonds, angles 78 to 102°]", "O1": "2 Ta at 2.34 Å (180° apart) and 4 Ac at 2.77 Å", "O2": "1 Ta at 1.78 Å and 4 Cs at 3.22 Å", "O3": "2 Ta at 2.00 Å (157° apart) and 2 Ac at 2.75 Å"}, "shortest_distances_of_other_pairs_Å": {"Ac–Ta": 3.62, "Cs–Cs": 3.92, "Ac–Ac": 3.92, "Ta–Ta": 3.92}, "lowest_mixture_of_other_formulas": [{"formula": "AcTaO4", "space_group": "Cmc2_1", "share_of_atoms": 0.545, "formation_energy_eV_per_atom": -3.532, "structure_is_by_analogy": true}, {"formula": "Cs8Ta6O19", "space_group": "I4/m", "share_of_atoms": 0.273, "formation_energy_eV_per_atom": -2.771, "structure_is_from": "the Materials Project"}, {"formula": "Cs3Ta5O14", "space_group": "Pbam", "share_of_atoms": 0.182, "formation_energy_eV_per_atom": -2.985, "structure_is_from": "the Materials Project"}], "energy_above_that_mixture_meV_per_atom": -6}, "structure": {"cell": {"a": 3.916, "c": 11.51}, "sites": [["Cs", "1a", 0, 0, 0], ["Ac", "1b", 0, 0, 0.5], ["Ta", "2h", 0.5, 0.5, 0.2969], ["O", "1d", 0.5, 0.5, 0.5], ["O", "2h", 0.5, 0.5, 0.1426], ["O", "4i", 0, 0.5, 0.3322]], "relaxed_in": "r²SCAN", "before_relaxation": {"source": "a calculated one from the Alexandria database", "space_group": "P4/mmm", "cell": {"a": 3.95, "c": 11.665}, "sites": [["Cs", "1a", 0, 0, 0], ["Ac", "1b", 0, 0, 0.5], ["Ta", "2h", 0.5, 0.5, 0.2992], ["O", "1d", 0.5, 0.5, 0.5], ["O", "2h", 0.5, 0.5, 0.145], ["O", "4i", 0, 0.5, 0.3341]]}}, "notes_on_the_results": {"notes": ["Through its 12 O, Ac shares faces with 4 Ac and 8 Ta, and corners with 4 Ac. Through its 6 O, Ta shares faces with 4 Ac, and corners with 5 Ta (Ta–O–Ta 157 to 180°). That count leaves out Cs.", "The relaxed crystal is itself among the listed phases, one from Alexandria.", "No moments survive from a start with parallel spins.", "The band gap is indirect, from M to Γ. The least direct gap lies at Γ."]}, "run_times": {"relaxation_and_ground_state": ["The learned potential PET-MAD, first guess at the structure, which DFT may not use (11 atoms): 13 s on 4 vCPUs (Intel Xeon).", "r²SCAN single point, 3 runs (11 atoms): from 10 s (32 k-points) to 35 s (50 k-points, spin-polarised) on 4 vCPUs (Intel Xeon), summing to 70 s.", "r²SCAN relaxation (11 atoms, 50 k-points, 8 steps): 40 s on 4 vCPUs (Intel Xeon).", "r²SCAN single point with band energies, 2 runs (11 atoms, 50 k-points): 17 s (bands at 13 k-points) and 25 s (bands at 44 k-points) on 4 vCPUs (Intel Xeon).", "r²SCAN+SOC single point with band energies (11 atoms, 32 k-points, bands at 10 k-points): 93 s on 4 vCPUs (Intel Xeon).", "Together these used 17 vCPU-minutes."]}}